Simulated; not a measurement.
{"series": "O K edges: perfect cells of amorphous In–Ga–Zn oxides in which Zn is 1/6 of the cations", "what_changes": "how much of the rest is Ga, in place of In, and the rate of cooling where the members' names differ in it", "about": "These values are gathered from the members' own records, and the series may have further members that aren't given here. A pair of members is compared in the methods that have both. The methods disagree on it if two put it in opposite orders, each by more than any stated margin, and it's otherwise too close to tell if one is within that margin. Signs are counted likewise. A percentage is null where the mean size is within the margin. Agreement between methods doesn't show that they're right.", "quantities": [{"quantity": "the mean over a film of the edge of an O drawn at random, in eV", "methods_and_checks": ["Plane-wave PAW DFT in VASP 6.6.1, with the potentials In_d, Ga_d_GW, Zn, O and H, at 450 eV, in a periodic amorphous cell of about 72 metal atoms, made self-consistent at the one k-point (¼, ¼, ¼). Each run begins with a rough one in PBEsol, which in a charged cell gives a BRMIX warning, as it starts from neutral atoms. Every run is a single point at a structure that r²SCAN relaxed in our DFT code, in a cell that a learned potential had quenched. The O K edge is the absorption of X-rays by one O's 1s electron, in the dipole approximation, as the mean of three polarisations. The cell is made self-consistent, without spin, with a whole 1s electron or half of one taken from that O and from the cell, in the meta-GGA r²SCAN or LAK. With that density held, the empty levels are found at four special k-points. A line's energy is its level, plus the cost in total energy of the whole hole in the same functional, plus one constant for each method, which puts crystalline ZnO's highest peak at 537.6 eV, the median of seven published spectra, which span 1.1 eV. Lines are Gaussians, 1 eV wide at half height, and there are no vibrations or excitations of a second electron. Everything is for 528 to 548 eV. The edge is where the cross-section first reaches 0.25 Mb, the mean energy is weighted by it, and a peak is a maximum that stands out by 3% of the highest. An initial-state shift is the depth of r²SCAN's 1s level with no hole, less the mean in the perfect cell. The O were drawn at random. In, Ga and Zn count as bonded to O within 2.65, 2.35 and 2.5 Å, and to H within 2.45, 2.2 and 2.25, and H to O within 1.3. At three sites in r²SCAN with a whole hole, a 3×3×3 mesh in place of the four k-points changed the cross-section by 1% on average, and moved the edge and peaks by at most 0.1 eV, though a faint peak can come or go. No larger cell was tried, and no second code has repeated a spectrum. Six measured peaks of crystalline β-Ga₂O₃, In₂O₃ and Mg(OH)₂ were compared with our nearest ones. On the scale that we had fixed beforehand, from the highest peaks of ZnO and MgO, r²SCAN's with a whole hole were 1.0 eV off on average, or 30% of the peaks' spacing, which misses our bar of 15%. That matched different peaks of MgO, so after seeing the spectra we set the scale here on ZnO alone. On it the miss is 0.5 eV (15%) with a whole hole in either functional, which is no fresh test. Half a hole does as well on the oxides, but gives no separate first peak in the hydroxide. The heights weren't checked, and we found no measured spectrum of a film like these or of a defect. The methods share their atoms, so they can agree on a difference that is only the sample's scatter."], "members": [{"member": "In:Ga:Zn = 5:0:1, cooled at 30 K/ps", "note": "Over 56 values, with a standard error of about 0.04.", "r²SCAN, whole hole": 531.47, "r²SCAN, half a hole": 531.32, "LAK, whole hole": 531.43}, {"member": "In:Ga:Zn = 4:1:1, cooled at 10 K/ps", "note": "Over 56 values, with a standard error of about 0.06.", "r²SCAN, whole hole": 531.82, "r²SCAN, half a hole": 531.72, "LAK, whole hole": 531.77}, {"member": "In:Ga:Zn = 3:2:1, cooled at 10 K/ps", "note": "Over 64 values, with a standard error of about 0.06.", "r²SCAN, whole hole": 531.95, "r²SCAN, half a hole": 531.88, "LAK, whole hole": 531.91}, {"member": "In:Ga:Zn = 2:3:1, cooled at 10 K/ps", "note": "Over 64 values, with a standard error of about 0.07.", "r²SCAN, whole hole": 532.24, "r²SCAN, half a hole": 532.25, "LAK, whole hole": 532.2}, {"member": "In:Ga:Zn = 1:4:1, cooled at 10 K/ps", "note": "Over 64 values, with a standard error of about 0.05.", "r²SCAN, whole hole": 532.48, "r²SCAN, half a hole": 532.52, "LAK, whole hole": 532.43}, {"member": "In:Ga:Zn = 0:5:1, cooled at 10 K/ps", "note": "Over 64 values, with a standard error of about 0.05.", "r²SCAN, whole hole": 532.74, "r²SCAN, half a hole": 532.83, "LAK, whole hole": 532.68}], "agreement": {"margin": 0.09, "all methods": {"on_each_member's_sign": {"agree": 6, "disagree": 0}, "on_each_pair's_order": {"agree": 15, "disagree": 0}}, "r²SCAN, half a hole against r²SCAN, whole hole": {"on_each_member's_sign": {"agree": 6, "disagree": 0}, "on_each_pair's_order": {"agree": 15, "disagree": 0}, "mean_difference": -0.03, "mean_absolute_difference_as_percent_of_the_mean_size": 0.0, "mean_absolute_difference_in_changes_between_members_as_percent_of_their_mean_size": 19.7}, "LAK, whole hole against r²SCAN, whole hole": {"on_each_member's_sign": {"agree": 6, "disagree": 0}, "on_each_pair's_order": {"agree": 15, "disagree": 0}, "mean_difference": -0.0467, "mean_absolute_difference_as_percent_of_the_mean_size": 0.0, "mean_absolute_difference_in_changes_between_members_as_percent_of_their_mean_size": 1.6}}}, {"quantity": "the mean over a film of the mean energy of an O drawn at random, in eV", "methods_and_checks": ["Plane-wave PAW DFT in VASP 6.6.1, with the potentials In_d, Ga_d_GW, Zn, O and H, at 450 eV, in a periodic amorphous cell of about 72 metal atoms, made self-consistent at the one k-point (¼, ¼, ¼). Each run begins with a rough one in PBEsol, which in a charged cell gives a BRMIX warning, as it starts from neutral atoms. Every run is a single point at a structure that r²SCAN relaxed in our DFT code, in a cell that a learned potential had quenched. The O K edge is the absorption of X-rays by one O's 1s electron, in the dipole approximation, as the mean of three polarisations. The cell is made self-consistent, without spin, with a whole 1s electron or half of one taken from that O and from the cell, in the meta-GGA r²SCAN or LAK. With that density held, the empty levels are found at four special k-points. A line's energy is its level, plus the cost in total energy of the whole hole in the same functional, plus one constant for each method, which puts crystalline ZnO's highest peak at 537.6 eV, the median of seven published spectra, which span 1.1 eV. Lines are Gaussians, 1 eV wide at half height, and there are no vibrations or excitations of a second electron. Everything is for 528 to 548 eV. The edge is where the cross-section first reaches 0.25 Mb, the mean energy is weighted by it, and a peak is a maximum that stands out by 3% of the highest. An initial-state shift is the depth of r²SCAN's 1s level with no hole, less the mean in the perfect cell. The O were drawn at random. In, Ga and Zn count as bonded to O within 2.65, 2.35 and 2.5 Å, and to H within 2.45, 2.2 and 2.25, and H to O within 1.3. At three sites in r²SCAN with a whole hole, a 3×3×3 mesh in place of the four k-points changed the cross-section by 1% on average, and moved the edge and peaks by at most 0.1 eV, though a faint peak can come or go. No larger cell was tried, and no second code has repeated a spectrum. Six measured peaks of crystalline β-Ga₂O₃, In₂O₃ and Mg(OH)₂ were compared with our nearest ones. On the scale that we had fixed beforehand, from the highest peaks of ZnO and MgO, r²SCAN's with a whole hole were 1.0 eV off on average, or 30% of the peaks' spacing, which misses our bar of 15%. That matched different peaks of MgO, so after seeing the spectra we set the scale here on ZnO alone. On it the miss is 0.5 eV (15%) with a whole hole in either functional, which is no fresh test. Half a hole does as well on the oxides, but gives no separate first peak in the hydroxide. The heights weren't checked, and we found no measured spectrum of a film like these or of a defect. The methods share their atoms, so they can agree on a difference that is only the sample's scatter."], "members": [{"member": "In:Ga:Zn = 5:0:1, cooled at 30 K/ps", "note": "Over 56 values, with a standard error of about 0.03.", "r²SCAN, whole hole": 538.27, "r²SCAN, half a hole": 538.38, "LAK, whole hole": 538.25}, {"member": "In:Ga:Zn = 4:1:1, cooled at 10 K/ps", "note": "Over 56 values, with a standard error of about 0.04.", "r²SCAN, whole hole": 538.33, "r²SCAN, half a hole": 538.54, "LAK, whole hole": 538.3}, {"member": "In:Ga:Zn = 3:2:1, cooled at 10 K/ps", "note": "Over 64 values, with a standard error of about 0.03.", "r²SCAN, whole hole": 538.5, "r²SCAN, half a hole": 538.76, "LAK, whole hole": 538.48}, {"member": "In:Ga:Zn = 2:3:1, cooled at 10 K/ps", "note": "Over 64 values, with a standard error of about 0.03.", "r²SCAN, whole hole": 538.57, "r²SCAN, half a hole": 538.9, "LAK, whole hole": 538.54}, {"member": "In:Ga:Zn = 1:4:1, cooled at 10 K/ps", "note": "Over 64 values, with a standard error of about 0.03.", "r²SCAN, whole hole": 538.72, "r²SCAN, half a hole": 539.12, "LAK, whole hole": 538.69}, {"member": "In:Ga:Zn = 0:5:1, cooled at 10 K/ps", "note": "Over 64 values, with a standard error of about 0.03.", "r²SCAN, whole hole": 538.84, "r²SCAN, half a hole": 539.31, "LAK, whole hole": 538.81}], "agreement": {"margin": 0.06, "all methods": {"on_each_member's_sign": {"agree": 6, "disagree": 0}, "on_each_pair's_order": {"agree": 13, "disagree": 0, "too_close_to_tell": 2}}, "r²SCAN, half a hole against r²SCAN, whole hole": {"on_each_member's_sign": {"agree": 6, "disagree": 0}, "on_each_pair's_order": {"agree": 14, "disagree": 0, "too_close_to_tell": 1}, "mean_difference": 0.297, "mean_absolute_difference_as_percent_of_the_mean_size": 0.1, "mean_absolute_difference_in_changes_between_members_as_percent_of_their_mean_size": 59.7}, "LAK, whole hole against r²SCAN, whole hole": {"on_each_member's_sign": {"agree": 6, "disagree": 0}, "on_each_pair's_order": {"agree": 13, "disagree": 0, "too_close_to_tell": 2}, "mean_difference": -0.0267, "mean_absolute_difference_as_percent_of_the_mean_size": 0.0, "mean_absolute_difference_in_changes_between_members_as_percent_of_their_mean_size": 2.0}}}]}